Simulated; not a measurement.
{"formula": "MgZnS2", "space_group": "Cm", "property": "orbital make-up of the electronic states", "method": {"name": "r²SCAN, with Löwdin's projections of the states", "program": "our DFT code", "known_error": "In our tests on 61 crystals, our DFT code and VASP agreed within 0.05 eV on a centre and 1 point on a share nine times in ten, but another choice of orbitals often changes a share by 10 to 60% of itself, and typically moves a centre by 0.1 eV, or by 0.3 for an early metal's d and 0.7 for a metal's p."}, "notes": ["Our DFT code projects the states on free atoms' orbitals, made orthogonal by Löwdin's method, and our own script averages over energy, so counts and shares are approximate.", "A shell's centre is the mean energy of the middle 80% of its filled states, over all its element's atoms, and its marks are the means around their 10% and 90% points. Its count includes its share of the bonds, so a formally empty shell has one too.", "In our tests against measurement (in arXiv:1505.05245 and arXiv:2007.11150), r²SCAN put the d states of Zn and Cd 1.6 to 3.2 eV too high.", "Energies are from the valence-band top, and states are counted down to −17 eV. A shell may have gaps between its marks, so its centre is a mean and needn't be a level. Weight in a distant band can pull a mark far out, and the centre too.", "The shares of the highest filled and the lowest empty state are means over any states that are degenerate with them. Those within 0.3 eV can differ, since a flatter band nearby can outweigh that state.", "The remaining notes are on the crystal's structure and ground state.", "The gap in r²SCAN is typically 20 to 30% too narrow, by our tests."], "caution": "Some of these results are doubtful; see the notes after them.", "values": {"filled_shells": {"Zn 3d": {"electrons_per_atom": 10.0, "centre_eV": -5.64, "lower_mark_eV": -5.9, "upper_mark_eV": -4.9}, "S 3p": {"electrons_per_atom": 5.4, "centre_eV": -1.87, "lower_mark_eV": -4.2, "upper_mark_eV": -0.6}}, "shares_within_0.3_eV_of_the_valence_band_top_percent": {"S 3p": 92, "Zn 3d": 6, "the rest": 2}, "shares_within_0.3_eV_of_the_conduction_band_bottom_percent": {"S 3p": 7, "the rest": 93}, "shares_of_the_highest_filled_state_percent": {"S 3p": 93, "Zn 3d": 6, "the rest": 1}, "shares_of_the_lowest_empty_state_percent": {"S 3p": 3, "the rest": 97}}, "structure": {"cell": {"a": 14.416, "b": 3.909, "c": 6.788, "beta": 117.96}, "sites": [["Mg", "2a", 0, 0, 0], ["Mg", "2a", 0.2449, 0, 0.9081], ["Zn", "2a", 0.494, 0, 0.4919], ["Zn", "2a", 0.7488, 0, 0.4172], ["S", "2a", 0.0535, 0, 0.7088], ["S", "2a", 0.3083, 0, 0.3136], ["S", "2a", 0.5636, 0, 0.2397], ["S", "2a", 0.8093, 0, 0.8012]], "relaxed_in": "r²SCAN", "starting_structure": "a calculated one from the Alexandria database"}, "ground_state": {"method": "r²SCAN", "program": "our DFT code", "energy_above_hull_meV_per_atom": 28, "magnetic_order": "none"}, "notes_on_the_results": {"notes": ["The rest of the states lies in shells that aren't named, such as most elements' outer s, or in no orbital, as between the atoms. At the conduction-band bottom it is so large that the named shells are a poor description. Most metals' empty p shells aren't projected on, so their neighbours' counts and shares take in part of that weight."]}, "run_times": {"this_property": ["Our DFT code, r²SCAN single point with density of states (8 atoms, 245 k-points, 2,250-point k-mesh for the density of states): 40 s on 16 vCPUs (AMD EPYC)."]}}